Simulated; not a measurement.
{"formula": "Bi3GaS6", "space_group": "Cmc2_1", "property": "point defect", "of": {"defect": "Bi on Ga's site"}, "method": {"name": "DD-RSH-CAM supercell at one k-point, with the atoms held where r²SCAN+rVV10 left them after a search in PBEsol, and corrected for its size", "program": "VASP 6.6.1, with our DFT code for the band gap and the permittivities, and pydefect 0.10.1 for the correction"}, "notes": ["Charges from +2 to 0 were calculated, in a supercell of 60 atoms whose images lie 10.9 Å apart. There, at one mean-value k-point, away from Γ, VASP relaxed eleven defect structures with PBEsol, and then, with r²SCAN+rVV10, the best at each charge that the defect held. A relaxation stops, often at its first step in the second functional, once it is predicted to gain under 4 meV more in the first or 8 meV in the second, and that gain is counted. One that runs out of steps may have up to 50 meV left. The size correction (after Kumagai and Oba) uses a static permittivity of 40 to 90 by axis.", "Only the nearest neighbours are listed, so longer bonds may be left out.", "The remaining notes are on the crystal's structure and ground state.", "Without spin–orbit coupling, the gap in r²SCAN+rVV10 of a compound of Pb, Bi or Po can be far wider than the real one, as it is in PbTe and Bi₂Te₃.", "With spin–orbit coupling a gap in r²SCAN+rVV10 is usually too narrow, so it needn't be nearer the real one than the gap without."], "caution": "Some of these results are doubtful; see the notes after them.", "structure": {"cell": {"a": 10.984, "b": 13.597, "c": 6.538}, "sites": [["Bi", "4a", 0, 0.1019, 0], ["Bi", "8b", 0.1861, 0.3959, 0.0706], ["Ga", "4a", 0, 0.3022, 0.6146], ["S", "4a", 0, 0.2798, 0.2744], ["S", "4a", 0, 0.4553, 0.7572], ["S", "8b", 0.1608, 0.028, 0.2877], ["S", "8b", 0.1639, 0.2353, 0.7826]], "relaxed_in": "r²SCAN+rVV10", "starting_structure": "a calculated one from the Alexandria database"}, "values": {"host_band_gap_eV": 2.12, "stable_charges": [2, 1, 0], "further_charges_may_be_stable": true, "transition_levels": [{"charges": "+2/+1", "above_valence_band_eV": 0.68, "below_conduction_band_eV": 1.44}, {"charges": "+1/0", "above_valence_band_eV": 0.68, "below_conduction_band_eV": 1.44}]}, "ground_state": {"method": "r²SCAN+rVV10", "program": "our DFT code", "energy_above_hull_meV_per_atom": 34, "magnetic_order": "none"}, "notes_on_the_results": {"notes": ["VASP then ran DD-RSH-CAM on three of the defect's structures and on the perfect cell, with the atoms held. Those are the states that were stable in r²SCAN or might become so, and the hybrid hasn't tested any other charge. The valence-band top is the perfect cell's highest level, moved by r²SCAN's step from its k-point to the true top, and the gap of 2.1 eV is DD-RSH-CAM's by our DFT code. These values leave out spin–orbit coupling, which narrows the ground state's gap by 0.51 eV. DD-RSH-CAM's share of exact exchange falls from 100% at short range to 9% at long range, which is the inverse of the crystal's electronic permittivity, and is half way between at 0.4 Å.", "As the Fermi level rises through the gap, the defect's charge goes from +2 to +1, then 0. (+2/+1) lies 0.68 eV above the valence-band top and 1.44 eV below the conduction-band bottom. (+1/0) lies 0.68 eV above the valence-band top and 1.44 eV below the conduction-band bottom. No negative state was found to be stable in the gap.", "Counting from the valence-band top, the study from r²SCAN+rVV10's energies, in HSE06's gap of 2.1 eV, has (+2/+1) at 0.59 eV; (+1/0) at 0.65 eV. That puts (+2/+1) 1.55 eV and (+1/0) 1.49 eV below HSE06's conduction-band bottom.", "At a charge of +2, it has 4 S at 2.46 to 2.50 Å, where Ga had 4 S at 2.24 to 2.30 Å. At a charge of +1, with one unpaired electron and 75% of the atoms' spin on four S, it has 4 S at 2.55 to 2.60 Å, where Ga had 4 S at 2.24 to 2.30 Å. At a charge of 0, it has 4 S at 2.62 to 2.74 Å, where Ga had 4 S at 2.24 to 2.30 Å.", "No run was made at a negative charge, since the search stops where PBEsol shows no level of the defect's own for more electrons, so such a state isn't ruled out.", "The charge +1 is stable by only 0.01 eV, which is within this method's error, so it may not be stable at all."], "on_the_method": {"known_error": "This sort of defect wasn't checked systematically, but donors' levels deeper than 0.1 eV were 0.4 eV from measured ones on average, and anion vacancies' 0.2 eV."}}, "run_times": {"this_property": ["Our DFT code, r²SCAN DFPT permittivity and Born charges with their ground state (20 atoms, 36 k-points, further k-points of its own for the field's response): 52 s on 16 vCPUs (AMD EPYC).", "Our DFT code, RPA@r²SCAN dielectric matrix at one q-point with its ground state (20 atoms, 2 k-points, 2,037 empty bands, 150 eV screening cutoff): 2.1 min on 16 vCPUs (Intel Xeon).", "Our DFT code, DD-RSH-CAM single point (20 atoms, 36 k-points): 2.8 min on 32 vCPUs (Intel Xeon).", "Our DFT code, DD-RSH-CAM's screened stand-in single point with band energies (20 atoms, 36 k-points, bands at 6 k-points): 3.1 min on 32 vCPUs (Intel Xeon).", "Our DFT code, r²SCAN single point, 2 runs (20 atoms): 16 s (24 k-points) and 53 s (90 k-points) on 4 vCPUs (AMD EPYC).", "Our DFT code, r²SCAN single point with band energies, 2 runs (20 atoms, 24 k-points): 20 s (bands at 36 k-points) and 21 s (bands at 50 k-points) on 16 vCPUs (AMD EPYC).", "Our DFT code, r²SCAN single point with band energies (20 atoms, 24 k-points, bands at 7 k-points): 23 s on 4 vCPUs (AMD EPYC).", "Our DFT code, HSE06 single point with band energies (20 atoms, 36 k-points, bands at 6 k-points): 2.6 min on 32 vCPUs (Intel Xeon).", "Our DFT code, r²SCAN single point with band energies (20 atoms, 54 k-points, bands at 4 k-points): 37 s on 4 vCPUs (Intel Xeon).", "Our DFT code, r²SCAN DFPT Γ-point phonons, permittivity and Born charges with their ground state (20 atoms, 36 k-points, further k-points of its own for the field's response): 2.5 min on 16 vCPUs (Intel Xeon).", "Our DFT code, r²SCAN DFPT Γ-point phonons with their ground state (20 atoms, 120 k-points): 8.0 min on 16 vCPUs (Intel Xeon).", "pydefect, finite-size charge corrections, 10 runs: 2 to 3 s each on 4 vCPUs, summing to 23 s.", "Its runs, timed or not, include those on the perfect crystal, and the semilocal search for the defect's structures."]}}